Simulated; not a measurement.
{"formula": "MnRuIr2", "space_group": "P4/mmm", "property": "altermagnetism and spin splitting", "method": {"name": "r²SCAN", "program": "dft", "known_error": "Its classing of a given order agreed with a second analysis for all 137 antiferromagnets in our tests, so it is as sure as the calculated order and structure."}, "notes": ["The values leave out spin–orbit coupling.", "The remaining notes are on the crystal's structure and ground state.", "r²SCAN can give a metal moments that are too large, or that the real one lacks, and can choose the wrong order."], "caution": "The crystal's structure or ground state is in some doubt; see the notes after the results.", "values": {"is_altermagnet": false, "largest_spin_moment_within_a_sphere_μB": 3.28}, "structure": {"cell": {"a": 3.822, "c": 3.766}, "sites": [["Mn", "1a", 0, 0, 0], ["Ru", "1c", 0.5, 0.5, 0], ["Ir", "2e", 0, 0.5, 0.5]], "relaxed_in": "r²SCAN", "starting_structure": "a calculated one from the Alexandria database"}, "ground_state": {"method": "r²SCAN", "program": "dft", "energy_above_hull_meV_per_atom": 93, "magnetic_order": "antiferromagnetic", "kind_of_order_is_decided_in_this_method": false}, "notes_on_the_results": {"notes": ["In the calculated order, spins are opposed in half of the Mn–Mn pairs at 3.77 Å and in none at 3.82 Å. The real crystal's pattern can be another.", "It isn't an altermagnet, since a translation takes one spin's atoms to the other's, which makes the two spins' bands the same at every k-point. None of the orders that were searched is one.", "The remaining notes are on the crystal's structure and ground state.", "The magnetic order is undecided, since the lowest states are too close to rank with confidence.", "In its magnetic order, a distortion shifts atoms by up to 0.01 Å, which is averaged out in the structure that is given."]}}